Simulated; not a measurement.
{"conductor": "MoP (WC type)", "boundary": "(11-23) twin boundary", "disorientation_deg": 87, "series": ["The resistance of grain boundaries in MoP (WC type): twins by 180° on planes through [1-100]", "The resistance of grain boundaries in MoP (WC type): twins by 180° about the boundary's normal", "The resistance of the (11-23) twin boundary in WC type conductors"], "method": "Landauer transmission at zero bias between two semi-infinite perfect crystals, from plane-wave PAW DFT in our DFT code, in r²SCAN, PBEsol and LAK (the meta-GGA of Lebeda, Aschebrock and Kümmel), all on one structure. The junction's potential comes from a slab of 110 atoms, with about 15 Å or more of each crystal, k-points that span 57 Å or more, Fermi–Dirac occupations at 300 K and no search for lower electronic states. Each crystal's potential comes from a bulk run of its own. The plane waves fade out smoothly around 450 eV in r²SCAN, 300 eV in PBEsol and 570 eV in LAK. The conductance per area, G, is averaged over the electrons' energies at 300 K, with the atoms at rest, and is summed over 466 inequivalent k-points in r²SCAN, which the program refined. With G₁ and G₂ the perfect crystals' ballistic conductances, the specific resistance is 1/G − (1/G₁ + 1/G₂)/2, a formula that takes the arriving electrons' directions to be randomised. 1 fΩ m² is 10⁻¹⁵ Ω m². In r²SCAN, PBEsol and LAK we left out the program's second self-consistent run, at 300 K and on refined k-points.", "structure_found_by": "The clean boundary is flat, ordered and at 0 K. 644 trials on interatomic potentials, ranked by the learned potential PET-MAD, proposed its forms, at the crystal's own composition. r²SCAN relaxed the best in a periodic bicrystal, whose boundaries are about 13 Å apart, and this is the lowest that ended soundly, or the simplest that ties with it. It was then set between two perfect crystals at r²SCAN's lattice, which were held at the offset of that bicrystal's grains, and r²SCAN relaxed the 19 Å between them again, in a slab with about 7 Å or more of each.", "tests": "On 15 ordered grain boundaries in 11 conductors, 25 Å of each crystal in the slab changed the resistance by at most 0.5%. Relaxing a region about 10 Å thicker around each of those boundaries changed its resistance by at most 2%. As a second code, SIESTA with TBtrans repeated 200 of our smaller ordered boundaries in PBEsol, on the same structures and by the same formula. Of those, 95 had a guest, and 183 were drawn at random. It gave no result on 2 more. Our DFT code's whole resistance differed from SIESTA's by a median 1.3%, and by at most 20%.", "lab_check": "We found no usable measurement of the resistance of a boundary or fault in such a compound. On elemental metals' clean boundaries this method missed its lab check, as in earlier studies, since real polycrystals resisted up to several times as much.", "results": {"r²SCAN": {"specific_resistance_fOhm_m2": 1.65, "conductance_per_fOhm_m2": 0.3286, "perfect_crystal's_ballistic_conductance_per_fOhm_m2": 0.718, "percent_of_channels_reflected": 54.2, "program's_estimate_of_the_k_sum's_error_in_the_conductance_percent": 0.7}, "PBEsol": {"specific_resistance_fOhm_m2": 1.58, "conductance_per_fOhm_m2": 0.3404, "perfect_crystal's_ballistic_conductance_per_fOhm_m2": 0.735, "percent_of_channels_reflected": 53.7, "program's_estimate_of_the_k_sum's_error_in_the_conductance_percent": 0.6}, "LAK": {"specific_resistance_fOhm_m2": 1.72, "conductance_per_fOhm_m2": 0.3188, "perfect_crystal's_ballistic_conductance_per_fOhm_m2": 0.703, "percent_of_channels_reflected": 54.7, "program's_estimate_of_the_k_sum's_error_in_the_conductance_percent": 0.7}}, "range_across_methods_as_percent_of_their_mean": 8.3, "resistivity_that_one_such_boundary_across_a_line_every_10_nm_would_add_uOhm_cm": {"r²SCAN": 16.5, "PBEsol": 15.8, "LAK": 17.2}, "copper_calculated_likewise": {"boundary": "Σ5 (210)[001] symmetric tilt boundary", "specific_resistance_fOhm_m2": {"r²SCAN": 0.142, "PBEsol": 0.14, "LAK": 0.146}, "this_boundary's_over_that": {"r²SCAN": 12, "PBEsol": 11, "LAK": 12}}, "the_boundary": {"about": "In r²SCAN, for the clean boundary in the periodic bicrystal. A bond joins unlike atoms within 3.07 Å. An atom is disturbed if its neighbours lie, as a root mean square, over a tenth of the shortest bond from their places in either grain.", "lattice_constants_A": [3.235, 3.235, 3.181], "energy_J_m2": 1.921, "excess_volume_A3_per_A2": 0.34, "repeat's_area_A2": 32.5, "the_boundary's_plane_is": "no mirror or glide plane", "disturbed_atoms_per_nm2": 36.9, "net_bonds_missing_per_nm2": 9.2, "shortest_distances_A": {"bicrystal": {"Mo–Mo": 2.86, "Mo–P": 2.34, "P–P": 2.45}, "bulk": {"Mo–Mo": 3.18, "Mo–P": 2.45, "P–P": 3.18}}}, "its_electrons": {"method": "r²SCAN", "percent_reflected_at_0.15_eV_below_the_Fermi_level_at_it_and_0.15_eV_above": [53, 54, 54], "least_and_most_Bader_charge_e": {"between_the_crystals": {"Mo": [0.72, 0.84], "P": [-0.88, -0.68]}, "in_the_lower_crystal": {"P": -0.81, "Mo": 0.81}}}, "structure": {"repeat_in_the_plane_A": [[5.6036, 0.0, 0.0], [-2.8018, 5.8027, 0.0]], "lower_crystal": {"fills_the_heights_below_A": 3.306, "vectors_A": [[5.6036, 0.0, 0.0], [2.8018, 5.8027, 0.0], [2.8018, 1.3528, 0.8869]], "atoms_A": [["Mo", 3.654, 3.961, 6.188], ["P", 2.72, 4.441, 8.406]]}, "atoms_between_A": [["Mo", -1.949, 5.701, 3.529], ["P", 2.72, 3.479, 3.97], ["Mo", 3.654, 1.252, 4.41], ["P", -0.082, 4.83, 4.863], ["Mo", 0.852, 2.604, 5.304], ["P", -0.085, 0.375, 5.744], ["Mo", 3.654, 3.954, 6.188], ["P", 2.721, 1.724, 6.627], ["Mo", 0.851, 5.31, 7.071], ["P", -0.075, 3.077, 7.53], ["Mo", 0.849, 0.841, 7.963], ["P", 2.724, 4.41, 8.43], ["Mo", 3.662, 2.181, 8.82], ["P", -0.105, 5.755, 9.308], ["Mo", 0.852, 3.556, 9.719], ["P", -0.093, 1.28, 10.186], ["Mo", -1.963, 4.885, 10.66], ["P", 2.76, 2.717, 11.048], ["Mo", 3.69, 0.416, 11.444], ["P", -0.119, 4.025, 12.14], ["Mo", 0.851, 1.839, 12.275], ["P", 3.054, 1.81, 13.305], ["Mo", 1.958, 4.086, 13.663], ["P", 0.05, 0.468, 13.987], ["Mo", -0.793, 2.837, 14.535], ["P", 0.065, 5.061, 14.958], ["Mo", 1.927, 1.425, 15.379], ["P", 2.894, 3.681, 15.838], ["Mo", 4.756, 0.106, 16.277], ["P", 0.064, 2.325, 16.733], ["Mo", -0.845, 4.548, 17.178], ["P", 2.886, 0.962, 17.61], ["Mo", 1.947, 3.19, 18.046], ["P", 2.88, 5.423, 18.492], ["Mo", -0.852, 1.843, 18.945], ["P", 0.082, 4.065, 19.387], ["Mo", 1.948, 0.486, 19.831], ["P", 2.883, 2.714, 20.268], ["Mo", 1.951, 4.941, 20.71], ["P", 0.084, 1.363, 21.162], ["Mo", -0.851, 3.587, 21.602], ["P", 2.884, 0.011, 22.048]], "upper_crystal": {"fills_the_heights_above_A": 22.266, "vectors_A": [[-5.6036, 0.0, 0.0], [-2.8018, -5.8027, 0.0], [-2.8018, -1.3528, 0.8869]], "atoms_A": [["Mo", -0.852, 1.842, 18.94], ["P", 0.082, 1.361, 21.158]]}}, "run_times": ["r²SCAN relaxation between two leads, in our DFT code (74 atoms): 15 s on one H100.", "r²SCAN transmission in our DFT code (110 atoms): 82 s on one H100.", "PBEsol transmission in our DFT code (110 atoms): 69 s on one H100.", "LAK transmission in our DFT code (110 atoms): 130 s on one H100."]}